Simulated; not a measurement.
{"formula": "Fe2PdPt", "space_group": "Cmmm", "property": "relaxed structure and formation energy", "method": {"name": "r²SCAN", "program": "dft", "known_error": "On magnetic metals in our tests, it missed measured formation enthalpies by 0.08 eV per atom and volumes by 2% on average. Its competing phases and elements may have used any of our builds. Put on one zero, their energies agreed within 0.13 meV per atom in nine of ten, but about one magnetic run in fifty ended in another state."}, "notes": ["A learned potential took the relaxation's first steps, and DFT finished it. No distortion of lower symmetry was looked for, except any that an order of spins or orbitals brings, so the crystal may be unstable against one.", "The values with spin–orbit coupling rest on a further run, with no atom moved and the spins started along c. All the others leave it out.", "The hull is built from a list of measured and predicted phases of these elements, in the same method. Most of those were relaxed by a learned potential and then loosely by DFT, which in a few left the potential's cell as it was.", "In our tests the cohesive energies of 22 transition metals missed by 0.4 eV per atom on average, and a compound carries its elements' errors in proportion.", "The states at the Fermi level are averaged over about 0.1 eV.", "The formation energy is relative to ferromagnetic bcc Fe, fcc Pd (ferromagnetic in r²SCAN, unlike the real metal; the moments lower that metal by about 10 meV per Pd atom) and fcc Pt.", "r²SCAN puts the magnetic metals Cr, Fe and Co too low in energy beside many of their compounds, so one that has been made can seem unstable, most of all where that element is among its competing phases. In our tests, the formation energies of CoSb, Co₂P, Zr₂Co, HfCo₂, FeGe, FeSi and Cr₃Si lay about 0.1 to 0.2 eV per atom above measured ones, but those of Pt's alloys with Cr or Fe (CrPt₃, FePt, FePt₃ and Fe₃Pt) lay about as far below.", "r²SCAN can give a metal moments that are too large, or that the real one lacks, and can choose the wrong order."], "values": {"formation_energy_eV_per_atom": -0.242, "energy_above_hull_meV_per_atom": 0, "cohesive_energy_eV_per_atom": 5.02, "band_gap_eV": 0.0, "states_at_fermi_level_per_eV_per_atom": 0.59, "unenhanced_sommerfeld_coefficient_mJ_per_K2_per_mol_of_atoms": 1.39, "density_g_per_cm3": 12.43, "volume_Å3_per_atom": 13.8, "magnetic_order": "ferromagnetic", "kind_of_order_is_decided_in_this_method": true, "net_moment_μB_per_formula_unit": 7.09, "formation_energy_with_spin_orbit_eV_per_atom": -0.235, "band_gap_with_spin_orbit_eV": 0.0, "states_at_fermi_level_with_spin_orbit_per_eV_per_atom": 0.6, "dimensions_of_bonding": 3, "is_polar": false, "nearest_neighbours_Å": {"Fe–Pd": 2.68, "Fe–Pt": 2.68}, "neighbours": {"Fe": "4 Pd at 2.68 Å, 4 Pt at 2.68 Å and 4 Fe at 2.73 Å [cuboctahedron]", "Pd": "8 Fe at 2.68 Å, 2 Pd at 2.73 Å and 2 Pt at 2.73 Å [cuboctahedron]", "Pt": "8 Fe at 2.68 Å, 2 Pt at 2.73 Å and 2 Pd at 2.73 Å [cuboctahedron]"}, "lowest_mixture_of_other_formulas": [{"formula": "FePd2", "space_group": "I4/mmm", "share_of_atoms": 0.375, "formation_energy_eV_per_atom": -0.161, "structure_is_from": "Alexandria"}, {"formula": "FePt", "space_group": "P4/mmm", "share_of_atoms": 0.375, "formation_energy_eV_per_atom": -0.341, "structure_is_from": "the Materials Project"}, {"formula": "Fe3Pt", "space_group": "Pm-3n", "share_of_atoms": 0.25, "formation_energy_eV_per_atom": -0.207, "structure_is_from": "Alexandria"}], "energy_above_that_mixture_meV_per_atom": -2}, "structure": {"cell": {"a": 5.457, "b": 7.42, "c": 2.727}, "sites": [["Fe", "4e", 0.25, 0.25, 0], ["Pd", "2c", 0.5, 0, 0.5], ["Pt", "2d", 0, 0, 0.5]], "relaxed_in": "r²SCAN", "before_relaxation": {"source": "a calculated one from the Alexandria database", "space_group": "Cmmm", "cell": {"a": 5.462, "b": 7.5, "c": 2.722}, "sites": [["Fe", "4e", 0.25, 0.25, 0], ["Pd", "2c", 0.5, 0, 0.5], ["Pt", "2d", 0, 0, 0.5]]}}, "notes_on_the_results": {"notes": ["The Fe₃Pt in the mixture lies 52 meV per atom below a measured form, which is in space group Pm-3m (COD 1523353).", "Learned potentials relaxed some other structures of this formula and put them higher, and DFT didn't calculate them. The nearest is in space group Fm-3m, and is estimated to lie about 110 meV per atom higher.", "The relaxed crystal is itself among the listed phases, one from Alexandria."]}, "run_times": {"relaxation_and_ground_state": ["The learned potential PET-OMat, first guess at the structure, which DFT may not use (4 atoms): 10 s on 4 vCPUs (AMD EPYC).", "r²SCAN single point, 12 runs: from 5 s (4 atoms, 144 k-points, spin-polarised) to 19 s (8 atoms, 384 k-points, spin-polarised, light settings) on 4 vCPUs (AMD EPYC), summing to 2.6 min.", "r²SCAN single point, 3 runs (spin-polarised): from 14 s (16 atoms, 216 k-points, light settings) to 17 s (16 atoms, 196 k-points, light settings) on 16 vCPUs (AMD EPYC), summing to 45 s.", "r²SCAN relaxation, 3 runs (spin-polarised): from 11 s (4 atoms, 704 k-points, 6 steps) to 25 s (4 atoms, 3,744 k-points, 5 steps) on 16 vCPUs (AMD EPYC), summing to 54 s.", "r²SCAN single point (8 atoms, 384 k-points, spin-polarised, light settings): 35 s on 4 vCPUs (AMD EPYC).", "r²SCAN relaxation, 2 runs (8 atoms, 7×7×7 k-mesh, spin-polarised): 24 s (2 steps) and 70 s (8 steps) on 16 vCPUs (AMD EPYC).", "r²SCAN single point with band energies (4 atoms, 3,744 k-points, bands at 553 k-points, spin-polarised): 15 s on 16 vCPUs (AMD EPYC).", "r²SCAN single point with density of states (4 atoms, 2,662 k-points, spin-polarised): 17 s on 16 vCPUs (AMD EPYC).", "r²SCAN+SOC single point with density of states (4 atoms, 2,662 k-points): 31 s on 16 vCPUs (AMD EPYC).", "Together these used 82 vCPU-minutes."]}}